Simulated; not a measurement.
{"formula": "Rb2LiFeF6", "space_group": "Fm-3m", "property": "lattice thermal conductivity", "of": {"temperature_K": 300}, "method": {"name": "the phonons' Boltzmann equation with three-phonon, four-phonon and isotope scattering but none by spins, and wave-like tunnelling between branches, on forces from r²SCAN+U", "program": "The DFT code, phono3py 4.13 and FourPhonon 1.3, with our own scripts for the force constants", "known_error": "In our tests near 300 K, some in PBEsol, crystals that were too anharmonic for this method or had imaginary modes came out at 0.3 to 4 times the measured value."}, "notes": ["The crystal is taken as perfectly ordered, and any mixing of its elements on one kind of site, as in a solid solution, would usually lower the conductivity, and greatly if their masses differ widely.", "Wavevectors q are in the reciprocal axes of the conventional cell.", "The remaining notes are on the crystal's structure and ground state.", "In our tests on five chlorides and bromides, the gap in r²SCAN with a U was up to 1.5 eV too narrow. We have tested no fluoride, whose gap may be several eV too narrow.", "r²SCAN+U can choose the wrong magnetic order, or give one to a crystal that really has none."], "caution": "Some of these results are doubtful; see the notes after them.", "values": {"conductivity_W_per_m_K": null}, "structure": {"cell": {"a": 8.202}, "sites": [["Rb", "8c", 0.25, 0.25, 0.25], ["Li", "4a", 0, 0, 0], ["Fe", "4b", 0.5, 0.5, 0.5], ["F", "24e", 0.2614, 0, 0]], "relaxed_in": "r²SCAN+U (U = 2.5 eV on Fe)", "starting_structure": "a calculated one from the Materials Cloud three-dimensional crystals database, as copied in the data set Massive Atomic Diversity"}, "ground_state": {"method": "r²SCAN+U", "program": "dft", "energy_above_hull_meV_per_atom": 0, "magnetic_order": "antiferromagnetic"}, "notes_on_the_results": {"notes": ["The conductivity isn't settled, since at 300 K the calculated widths of its phonons are on average 20.4% of their frequencies, counting none as over 100%, and we trust this perturbation theory only up to 8%. Without four-phonon scattering, whose calculated rates are unsure once they are so high, the mean width would be 6.9%. The fitted force constants give no imaginary phonon.", "The solution itself came to 1.13 W/(m K), as a mean over directions. That and the figures below may be far off, and count as no values. In our tests, crystals that were too anharmonic mostly came out at 0.4 to 0.9 times their measured conductivities, but CuI at 4 times. The force constants were fitted to the forces in 26 randomly displaced supercells, with Born charges found by perturbation theory with PBEsol+U, on the crystal as relaxed in that, with a U of 3.5 eV on Fe.", "The forces are those of the antiferromagnetic state that was calculated, at 0 K. Its spins then have less symmetry than the crystal, so the fit averages the force constants over their domains, and misses the harmonic forces by 0.5%. Heat that the spins carry is left out, and so is their scattering of phonons. That scattering would lower the lattice's part, above all where the spins are disordered. In our test at 300 K, MnF₂, MnO and MnTe, and NiO and Fe₂O₃ with a U, came out at 0.7 to 1.4 times their measured conductivities, but Cr₂O₃ at 3.4 times.", "The heat capacity is 2.67 MJ/(m³ K). In displacements as large as classical thermal motion's, the cubic forces are 27% of the harmonic ones. The strongest bonds set that figure, which says little of a loosely held atom. Over all the modes, most of which carry little heat, the phonons' widths are on average 20.4% of their frequencies, and would be 6.9% without four-phonon scattering. Four-phonon collisions make 37% of the scattering of those that carry the heat.", "Half of the heat is carried by phonons below 57 cm⁻¹, and nine tenths below 435, in a spectrum that reaches 514. Half is carried by free paths of over 3.1 nm, in modes that hold 1.1% of the heat capacity. Half is carried by phonons that are faster than 2.6 km/s, and half by those that live longer than 1.1 ps. These medians follow whichever modes still carry the heat, so more scattering can raise them.", "By frequency, in steps of 50 cm⁻¹ from zero, the shares of the heat are 44, 21, 4, 3, 1, 3, 4, 6, 9 and 4%, with 1% above 500. By branch, counted from the lowest at each wavevector, the first 6 carry 16, 24, 22, 1, 1 and 2%, and the other 24 together 32%.", "These are the 8 modes with the largest shares of the heat on this mesh of 729 wavevectors, each with its number of equivalent wavevectors, its frequency, speed and lifetime, and their joint share: branch 3 at q = (1/9, 1/9, 1/9), ×8, 38 cm⁻¹, 4.7 km/s, 5.7 ps, 11.0%; branch 1 at q = (2/9, 0, 0), ×6, 27 cm⁻¹, 2.9 km/s, 11 ps, 5.9%; branch 2 at q = (2/9, 0, 0), ×6, 27 cm⁻¹, 2.9 km/s, 11 ps, 5.9%; branch 2 at q = (1/3, 1/9, 1/9), ×24, 41 cm⁻¹, 2.6 km/s, 4.2 ps, 5.6%; branch 2 at q = (2/9, 2/9, 0), ×12, 38 cm⁻¹, 2.8 km/s, 4.9 ps, 4.0%; branch 3 at q = (2/9, 2/9, 0), ×12, 57 cm⁻¹, 4.1 km/s, 1.8 ps, 3.1%; branch 3 at q = (1/3, 1/9, 1/9), ×24, 64 cm⁻¹, 4.0 km/s, 0.95 ps, 2.8%; branch 1 at q = (1/9, 1/9, 1/9), ×8, 17 cm⁻¹, 2.1 km/s, 5.1 ps, 2.0%. The modes nearest Γ also stand for the longer waves that the mesh misses, so their shares, and those of the lowest frequencies, depend on the mesh. The four-phonon rates are sampled at random, so the lifetime and share of a mode that is scattered mostly that way can be far off.", "It would be 45% higher without four-phonon scattering, the same with one isotope of each element, and the same by relaxation times. Tunnelling between modes gives 41% of it, or 0.46 W/(m K), which is left out of the shares of the heat above. Our own correction for the longest sound waves, which phono3py's mesh samples poorly, gives 8% of the conductivity. In grains of 100 nm, whose walls scatter every phonon, it is 1.06 W/(m K), or 94% as much. That includes 0.46 W/(m K) of tunnelling, which was calculated again with the walls' scattering added to the modes' widths. Of the heat in those grains, tunnelling aside, half is carried below 61 cm⁻¹ and nine tenths below 438, and the lowest three branches carry 59%. Tunnelling isn't calculated again for the mean values without four-phonon scattering and with one isotope of each element, but is held at 0.46 W/(m K).", "By the fitted force constants, the lowest optical mode at Γ is 108 cm⁻¹, with 99% of its kinetic energy on Rb; and the lowest mode of the waves that double the cell, at L, is 62 cm⁻¹, moving the atoms mostly across the wavevector, with 51% of its kinetic energy on Rb, 31% on F and 18% on Fe. A mode can be low because its atoms are heavy, so these shares needn't show which atom is held most loosely.", "At 300 K its phonons are strongly damped. Heat then also shifts their frequencies, which is left out, and can change the value by a third or more.", "A separate calculation of its harmonic spectrum, by frozen waves, found no imaginary mode at its own wavevectors."]}, "run_times": {"this_property": ["Drawing of randomly displaced supercells: 1 s on 4 vCPUs (AMD EPYC).", "r²SCAN+U single point, 30 runs (spin-polarised): from 14 s (60 atoms, 6 k-points) to 52 s (100 atoms, 6 k-points) on 16 vCPUs, summing to 13 min.", "PBEsol+U single point, 2 runs (20 atoms, spin-polarised): 11 s (36 k-points) and 19 s (150 k-points) on 4 vCPUs (AMD EPYC).", "PBEsol+U relaxation (20 atoms, 36 k-points, spin-polarised, 5 steps): 18 s on 4 vCPUs (AMD EPYC).", "PBEsol+U single point with band energies, 2 runs (20 atoms, 150 k-points, spin-polarised): 9 s (bands at 23 k-points) and 18 s (bands at 65 k-points) on 16 vCPUs (AMD EPYC).", "PBEsol+U DFPT permittivity and Born charges with their ground state (20 atoms, 36 k-points, further k-points of its own for the field's response, spin-polarised): 17 s on 16 vCPUs (AMD EPYC).", "phono3py and FourPhonon, phonon Boltzmann transport with three-phonon scattering and randomly sampled four-phonon processes, after a fit of force constants to given forces (10 atoms, 729 three-phonon q-points): 2.0 min on 16 vCPUs (AMD EPYC).", "Together these used 4.3 vCPU-hours."]}}